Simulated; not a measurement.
{"formula": "Sr3SnSe4", "space_group": "Pmm2", "property": "electronic permittivity and Born charges", "method": {"name": "HSE06 perturbation theory, with the ions held, on the structure from r²SCAN+rVV10", "program": "dft", "known_error": "In our tests of HSE06 on 19 crystals without moments, the electronic permittivity was typically 2% from the measured one, and at worst 35% too low."}, "notes": ["The structure's stability wasn't tested in HSE06.", "The values leave out spin–orbit coupling."], "caution": "Some of these results are doubtful; see the notes after them.", "values": {"electronic_permittivity": null, "refractive_index": null, "principal_refractive_indices": null, "birefringence": null, "reflectance_below_the_gap": null, "electronic_polarisability_Å3_per_formula_unit": null, "electronic_permittivity_tensor": null, "born_charges_e": null}, "structure": {"cell": {"a": 4.365, "b": 12.399, "c": 4.412}, "sites": [["Sr", "1a", 0, 0, 0], ["Sr", "2h", 0.5, 0.2528, 0.4968], ["Sn", "1b", 0, 0.5, 0.014], ["Se", "1c", 0.5, 0, 0.4998], ["Se", "1d", 0.5, 0.5, 0.4311], ["Se", "2g", 0, 0.2526, 0.9985]], "relaxed_in": "r²SCAN+rVV10", "starting_structure": "a calculated one from the Open Quantum Materials Database"}, "ground_state": {"method": "r²SCAN+rVV10", "program": "dft", "energy_above_hull_meV_per_atom": 20, "magnetic_order": "none"}, "notes_on_the_results": {"notes": ["Those differ slightly, which adds to the error of any difference between the runs, and can by itself fail a check.", "The numbers that follow are only as calculated, and are too unsure to count as results. The response to a field didn't converge with the k-points of our usual mesh, and no finer one was run.", "Electronic permittivity ε∞, with the ions held: 7.21 along a, 5.94 along b and 6.70 along c, with a mean of 6.62. Well below the gap and above the vibrations, the mean gives a refractive index of 2.573, and the birefringence is 0.247.", "Born charges in e, as means over directions: Sr1 +2.56 (principal values +2.37, +2.40 and +2.90), Sr2 +2.27, Sn +3.79 (principal values +3.04, +3.56 and +4.77), Se1 −2.50 (principal values −2.81, −2.35 and −2.33), Se2 −3.34 (principal values −5.00, −3.45 and −1.58), Se3 −2.52 (principal values −3.25, −2.16 and −2.16).", "Where the gap without exact exchange is narrow or closed, as it is here, HSE06's electronic permittivity can be far off.", "The remaining notes are on the crystal's structure and ground state.", "At its size, the gap in r²SCAN+rVV10 is typically 20 to 40% too narrow, by our tests, and can be under half the real one."]}, "run_times": {"this_property": ["HSE06 single point (8 atoms, 32 k-points): 17 s on 16 vCPUs (AMD EPYC).", "HSE06 DFPT permittivity and Born charges with their ground state (8 atoms, 32 k-points): 13 min on 16 vCPUs (AMD EPYC).", "r²SCAN DFPT permittivity and Born charges with their ground state (8 atoms, 32 k-points): 2.1 min on 4 vCPUs (AMD EPYC).", "r²SCAN DFPT permittivity and Born charges with their ground state (8 atoms, 100 k-points, 243-point k-mesh for the density and further k-points of its own for the field's response): 90 s on 16 vCPUs (AMD EPYC).", "Together these used 4.0 vCPU-hours."]}}